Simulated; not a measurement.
{"series": "OH* → H* + O* on Mo₃Si(110)", "what_changes": "the layer that covers the face", "about": "These values are gathered from the members' own records, and the series may have further members that aren't given here. A pair of members is compared in the methods that have both. The methods disagree on it if two put it in opposite orders, each by more than any stated margin, and it's otherwise too close to tell if one is within that margin. Signs are counted likewise. A percentage is null where the mean size is within the margin. Agreement between methods doesn't show that they're right.", "quantities": [{"quantity": "the top above the reactants, in eV", "methods_and_checks": ["Plane-wave PAW DFT. rev-vdW-DF2 made the structures and vibrations, from starts that learned potentials proposed, and r²SCAN+rVV10, optB88-vdW and RPBE are single points on those structures. optB88-vdW is close kin to rev-vdW-DF2, so their agreement shows little. RPBE has no dispersion, so it binds large fragments too weakly, to the slab and to each other. A star marks what is adsorbed. Energies are electronic, with no zero-point energy unless they say so. PET-MAD ran with D3 dispersion. A covered cell keeps its whole layer, and no barrier to getting through that is counted. Against 15 barriers of small molecules on Ru, Rh, Ir and NiAl, derived from measurements (three are those of functionals that match molecular beams, one of them RPBE), the mean absolute error was 0.41 eV (46% of the mean size) in rev-vdW-DF2, 0.50 (55%) in r²SCAN+rVV10, 0.35 (39%) in optB88-vdW and 0.16 (18%) in RPBE. On average rev-vdW-DF2 put the 7 from the gas 0.56 eV (77%) too low, the 5 splittings on the surface 0.29 eV (31%) too low and the 3 recombinations 0.28 eV (22%) too high. In rev-vdW-DF2, 29 differences between them of over 0.2 eV (0.87 on average) were 58% off, and 86% had the right sign. So rev-vdW-DF2 missed our pass mark (0.2 eV and 25%, with differences under 50% off and 85% right in sign). RPBE met it. Trends between faces are barely tested. No measured case had a halogen, a precursor or a large ligand, or was on Mo or a silicide. That check is of clean faces. Among spectators only two values were checked, water's binding among O on Ru and CO's barrier to burning among O on Rh (with 0.44 of a layer, against the measured 0.5), and the mean absolute error was 0.18 eV (20% of the mean size) in rev-vdW-DF2, 0.33 (37%) in r²SCAN+rVV10, 0.18 (21%) in optB88-vdW and 0.27 (30%) in RPBE. These are too few for a pass."], "members": [{"member": "none", "rev-vdW-DF2": 1.01, "r²SCAN+rVV10": 1.11, "optB88-vdW": 1.06, "RPBE": 1.25}, {"member": "O*, 16 in the cell, or 11.8 a nm²", "note": "Its own record lists doubts. ", "rev-vdW-DF2": 1.43, "r²SCAN+rVV10": 1.34, "optB88-vdW": 1.5, "RPBE": 1.89}, {"member": "O*, 24 in the cell, or 17.7 a nm²", "note": "Its own record lists doubts. ", "r²SCAN+rVV10": 2.9, "optB88-vdW": 2.83, "RPBE": 3.02}, {"member": "Si*, 24 in the cell, or 17.7 a nm²", "note": "Its own record lists doubts.", "rev-vdW-DF2": 0.88, "r²SCAN+rVV10": 0.97, "optB88-vdW": 0.82, "RPBE": 0.92}]}]}